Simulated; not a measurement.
{"formula": "Tb6PuO12", "space_group": "R-3", "property": "relaxed structure and formation energy", "method": {"name": "r²SCAN", "program": "our DFT code", "known_error": "On compounds of Pa to Cm in our tests, with or without rVV10, it missed over 50 measured formation enthalpies by 0.07 to 0.08 eV per atom and 147 volumes by 2.2% on average."}, "notes": ["A learned potential took the relaxation's first steps, and DFT finished it. No distortion of lower symmetry was looked for, except any that an order of spins or orbitals brings, so the crystal may be unstable against one.", "The hull is built from a list of measured and predicted phases of these elements, in the same method. Most of those were relaxed by a learned potential and then loosely by DFT, which in a few left the potential's cell as it was.", "The density takes Pu's mass number as 244.", "A label such as O1 counts that element's sites, in the structure's order.", "Our list of phases has no other structure of this formula, so none was compared.", "Tb is calculated as trivalent, with its 4f electrons held in the core, so their moment and levels are left out. Its PAW file is pslibrary's, regenerated with an added f projector that was set by agreement with VASP.", "Holding 4f in the core leaves false steps in formation energy from one lanthanide to the next. In our tests against measurement, and relative to La₂O₃, the sesquioxides in plain r²SCAN are bound too weakly by 0.4 eV for each Pr, 0.25 for Nd and 0.1 for Sm, and too strongly by up to 0.1 for Tb to Er and 0.2 for Tm. Gd's and Lu's, with 4f in the valence, are 0.15 and 0.2 too weak on that scale. The steps are smaller in alloys. The energy above the hull mostly cancels these steps. A frozen 4f shell overstates the lanthanides' contraction. In our r²SCAN tests against measured cells, insulators' volumes were typically 2% too large with Pr or Nd and 1 to 2% too small with Dy to Tm, against 0.5% too large with Y, La or Lu. Tb's filled 4f level can really lie above the anions' bands, and narrow the gap greatly. Tb₂O₃'s measured optical gap is 3.8 eV (quoted by Gillen et al., arXiv:1208.0503), while in our test HSE06 gave 5.1 with Tb's 4f shell frozen.", "A partly filled 5f shell has several states in r²SCAN, and a calculation can end in one that is up to 0.1 eV per atom above the lowest, with another gap and another ranking of the magnetic orders.", "The moments on plutonium are the spins alone, without the orbital moment, which opposes the spin and is usually as large or larger. The real moments on plutonium, and their order, may be quite different, or they may vanish.", "Plutonium has no stable isotope, so this crystal is radioactive.", "r²SCAN can choose the wrong magnetic order, or give one to a crystal that really has none."], "caution": "Some of these results are doubtful; see the notes after them.", "values": {"formation_energy_eV_per_atom": -3.689, "energy_above_hull_meV_per_atom": 0, "band_gap_eV": 0.74, "gap_is_direct": false, "least_direct_gap_eV": 0.76, "density_g_per_cm3": 8.57, "volume_Å3_per_atom": 14.17, "magnetic_order_without_4f_moments": "ferromagnetic", "kind_of_order_is_decided_in_this_method": false, "net_moment_without_4f_moments_μB_per_formula_unit": 2.0, "dimensions_of_bonding": 3, "is_polar": false, "nearest_neighbours_Å": {"Pu–O": 2.07, "Tb–O": 2.23}, "neighbours": {"Tb": "7 O (6 at 2.23 to 2.39 and 1 at 2.70 Å)", "Pu": "6 O at 2.07 Å [PuO₆ octahedron, angles 84 to 96°]", "O1": "4 Tb (1 at 2.23, 2 at 2.27 and 1 at 2.30 Å)", "O2": "1 Pu at 2.07 Å and 3 Tb (2 at 2.39 and 1 at 2.70 Å)"}, "shortest_distances_of_other_pairs_Å": {"Tb–Tb": 3.55, "Tb–Pu": 3.68}, "lowest_mixture_of_other_formulas": [{"formula": "Tb2O3", "space_group": "Ia-3", "share_of_atoms": 0.526, "formation_energy_eV_per_atom": -3.871, "structure_is_from": "the Materials Project"}, {"formula": "TbPuO4", "space_group": "R-3m", "share_of_atoms": 0.316, "formation_energy_eV_per_atom": -3.531, "structure_is_from": "OQMD"}, {"formula": "Tb2O2(O2)", "space_group": "C2/m", "share_of_atoms": 0.158, "formation_energy_eV_per_atom": -3.25, "structure_is_by_analogy": true}], "energy_above_that_mixture_meV_per_atom": -23}, "structure": {"cell": {"a": 9.949, "c": 9.421}, "sites": [["Tb", "18f", 0.0398, 0.2528, 0.6417], ["Pu", "3a", 0, 0, 0], ["O", "18f", 0.032, 0.2218, 0.3992], ["O", "18f", 0.0393, 0.1952, 0.8878]], "relaxed_in": "r²SCAN", "before_relaxation": {"source": "a calculated one from the Alexandria database", "space_group": "R-3", "cell": {"a": 10.012, "c": 9.501}, "sites": [["Tb", "18f", 0.0393, 0.2524, 0.6415], ["Pu", "3a", 0, 0, 0], ["O", "18f", 0.0319, 0.2217, 0.3994], ["O", "18f", 0.0374, 0.1946, 0.8877]]}}, "notes_on_the_results": {"notes": ["Through its 7 O, Tb shares edges with 8 Tb and 1 Pu, and corners with 2 Tb and 1 Pu. Through its 6 O, Pu shares edges with 6 Tb, and corners with 6 Tb.", "The formation energy is relative to hcp Tb (taken without spin, though weak 5d moments would lower that metal by about 20 meV per atom in r²SCAN with 4f frozen), distorted δ-Pu (not its usual form, antiferromagnetic in r²SCAN, unlike the real metal) and O₂ molecules.", "The relaxed crystal is itself among the listed phases, one from Alexandria.", "The magnetic order is undecided, since the lowest states are too close to rank with confidence.", "The band gap is indirect, from Γ to the zone-boundary point k = (0.5, 0.5, 0). Both edges of the gap belong to the majority spin. The least direct gap within one spin lies at Γ. r²SCAN puts the filled 5f levels of plutonium too high and the empty ones too low, so the real gap may be much wider than r²SCAN's, as it was by 1.5 to 2 eV in our tests of three dioxides. Here k is in the reciprocal axes of the conventional cell.", "Its bands and formation energy have no values with spin–orbit coupling, since VASP, which has to add it for this crystal, doesn't find our DFT code's gap, or its lack of one."]}, "run_times": {"relaxation_and_ground_state": ["The learned potential PET-OMat, first guess at the structure, which DFT may not use (19 atoms): 8 s on 4 vCPUs (AMD EPYC).", "Our DFT code, r²SCAN single point, 2 runs (19 atoms): 21 s (81 k-points, light settings) and 40 s (54 k-points, spin-polarised) on 4 vCPUs.", "Our DFT code, r²SCAN single point, 13 runs (spin-polarised): from 14 s (19 atoms, 81 k-points, light settings) to 6.0 min (38 atoms, 64 k-points, light settings) on 16 vCPUs, summing to 20 min.", "Our DFT code, r²SCAN relaxation (19 atoms, 160 k-points, spin-polarised, 6 steps): 1.7 min on 16 vCPUs (Intel Xeon).", "Our DFT code, r²SCAN single point with band energies, 2 runs (19 atoms, 160 k-points, spin-polarised): 59 s (bands at 91 k-points) and 61 s (bands at 29 k-points) on 16 vCPUs (Intel Xeon)."]}}